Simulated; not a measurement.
{"material": "amorphous Al₂O₃", "defect": "Tl in place of Al", "method": "These results are calculated by density functional theory, in the hybrid HSE06 unless a key names another functional. The film is modelled by 6 periodic cells, with no surface, which were chosen from 8 for a low energy and a wide gap. First the learned potential PET-MAD-S 1.6 quenched them from the melt at about 60 K/ps, with springs to keep hot anions from pairing. r²SCAN then aged each by keeping whichever of over 100 local disturbances lowered it, and r²SCAN+rVV10 relaxed it to zero stress. Plain r²SCAN then relaxed its atoms once more. Each site is a random Al atom of a cell. The film only relaxes about the defect, and isn't melted or annealed with it, so an impurity that was there during growth may be bonded otherwise. Our plane-wave PAW DFT code relaxed each charge at fixed volume and spin, first in r²SCAN (500 eV) from distorted starts and from the neighbouring charges' structures, and then in HSE06 (450 eV) from the best of those, at the k-point (¼, ¼, ¼), with Γ too for the band edges. Spin–orbit coupling and zero-point motion are left out. Charged cells have Kumagai and Oba's correction, and vertical levels that of Gake et al., both in our own code, with the film's dielectric constants from perturbation theory in r²SCAN, at Γ in one to three of its cells.", "known_error": "In our tests, mostly on vacancies, H and main-group guests in oxides and nitrides, a site's thermodynamic level in HSE06 moved by 0.05 eV in VASP at the same structures (root mean square), by 0.2 in a cell four times as large, and by 0.2 with 60% more starts, which moved a mean of six sites by 0.1. Most hardly moved, and a few by 1 eV or more. Those starts moved HSE06's vertical levels by 0.4 eV, and formation energies in both HSE06 and r²SCAN by 0.2, apart from two sites in Si₃N₄. Where we compared them, HSE06's gaps of such cells lay from about 1.5 eV under measured ones (SiO₂ and AlN) to about 1 over (Nb₂O₅), so whether a level near an edge is in a real film's gap isn't settled.", "check_against_measurements": "In HSE06, eleven vertical levels in amorphous oxides were 0.9 eV from measured absorption, photoemission and detrapping energies (root mean square), which misses our bar of 0.6, though an absorption also has the attraction that these leave out. The error in a change was 1.2 eV, against 2.1 for predicting none. HSE06's thermodynamic levels in two silicate glasses failed against redox potentials in melts: under 80% of pairs were in order, and changes were worse than predicting none. A melt compensates each charge and these cells don't, and the errors follow the defect's charge, by about 1 eV for each unit.", "definitions": "A level is the Fermi level at which two relaxed charges are equal in energy, whatever barrier lies between them. A vertical level keeps the atoms of its first charge, and has no attraction between electron and hole. Each method's edges are its own highest filled and lowest empty levels of the same cell with nothing added. They can be tail states, and they and the film's own traps can lie on the miscoordinated atoms that a fast quench leaves. U is the level at which a charge gains an electron less that at which it loses one. It is given only at sites where every carrier is on or beside the defect, and the spin on the Tl changes in both steps with no bond between anions made or broken, so its mean needn't be the difference of the mean levels. A carrier counts as spread if under about half of it lies in a sphere of 15 atoms' volume. So small a cell can't hold a shallow, hydrogen-like state. A state with no unpaired electron is spin-restricted. Each method has its own state of each charge, which is the lowest that it found, except that one with a spread carrier has to be 0.7 eV lower to count, and one with a carrier trapped elsewhere 0.5 eV. Charges that weren't tried can be lower, as the film itself can trap further carriers. A bond is any contact within 0.45 Å of the covalent radii's sum that no third atom bridges at over 80°. Formation energies have the Fermi level at the method's own valence edge, and exchange atoms with hcp Tl and fcc Al. They leave out what the glass itself gained, where undoing the defect shows a gain. If the Tl held all the change, its formal valence would be the charge plus 3. An atom's spin or share is that in its Voronoi cell.", "charges_tried": ["+1", "0", "−1", "−2"], "site": "5 of 6", "place_angstrom": [0.41, 7.01, 9.93], "bonds_of_the_Al_that_was_there_in_r2scan": "O at 1.73, O at 1.77, O at 1.77, O at 1.87 Å", "the_host_cells_atoms_by_number_of_bonds_in_r2scan": {"Al": {"4": 24, "5": 18, "6": 2}, "O": {"2": 4, "3": 58, "4": 4}}, "structure_before_relaxing_made_from_the_r2scan_host": {"lattice_angstrom": [[10.76, 0.053, -0.124], [0.053, 10.451, 0.085], [-0.123, 0.085, 10.452]], "positions_angstrom": {"Al1": [5.57, 2.21, 2.63], "Al2": [6.56, 7.58, 10.44], "Al3": [8.26, 2.24, 7.97], "Al4": [1.29, 0.27, 4.81], "Al5": [3.82, 8.8, 1.04], "Al6": [1.55, 2.89, 6.32], "Al7": [9.18, 9.46, 0.87], "Al8": [4.74, 8.93, 8.48], "Al9": [1.46, 7.59, 5.53], "Al10": [5.71, 5.03, 8.74], "Al11": [4.79, 2.95, 6.31], "Al12": [0.52, 2.79, 3.82], "Al13": [7.01, 4.79, 1.19], "Al14": [9.42, 7.19, 7.05], "Al15": [5.37, 8.27, 4.06], "Al16": [2.75, 3.85, 2.06], "Al17": [10.48, 10.25, 8.64], "Al18": [10.44, 5.08, 5.86], "Al19": [2.83, 6.94, 2.74], "Al20": [4.54, 10.47, 5.92], "Al21": [7.46, 10.22, 8.78], "Al22": [10.41, 4.63, 1.31], "Al23": [8.62, 9.51, 6.16], "Al24": [3.4, 6.16, 10.21], "Al25": [3.14, 4.82, 4.74], "Al26": [3.12, 3.59, 9.37], "Al27": [5.78, 2.25, 10.0], "Al28": [2.93, 1.21, 8.31], "Al29": [8.92, 5.18, 9.27], "Al30": [6.13, 7.31, 6.44], "Al31": [8.54, 0.95, 3.16], "Al32": [6.01, 5.14, 3.85], "Al33": [3.06, 6.56, 7.48], "Al34": [6.32, 10.14, 1.97], "Al35": [1.05, 0.19, 1.58], "Al36": [1.97, 8.87, 8.66], "Al37": [7.49, 4.44, 6.65], "Al38": [7.26, 1.35, 5.45], "Al39": [3.32, 0.72, 3.01], "Al40": [8.61, 3.69, 3.66], "Al41": [7.81, 7.52, 2.64], "Al42": [0.09, 2.44, 9.64], "Al43": [0.0, 8.19, 3.4], "O44": [5.49, 1.46, 5.67], "O45": [1.37, 1.04, 3.14], "O46": [6.76, 8.82, 3.2], "O47": [6.01, 1.39, 1.1], "O48": [0.59, 1.65, 5.54], "O49": [2.71, 6.13, 5.79], "O50": [1.42, 7.17, 3.69], "O51": [3.29, 5.27, 3.04], "O52": [8.05, 2.66, 6.27], "O53": [7.42, 4.56, 4.71], "O54": [8.45, 0.11, 4.7], "O55": [7.04, 1.45, 9.08], "O56": [8.14, 3.91, 8.41], "O57": [0.55, 8.76, 9.71], "O58": [2.18, 8.19, 7.05], "O59": [5.66, 6.67, 4.78], "O60": [8.12, 8.06, 0.96], "O61": [2.06, 6.72, 9.09], "O62": [5.58, 8.93, 0.88], "O63": [3.78, 5.03, 8.49], "O64": [10.69, 9.37, 1.88], "O65": [9.83, 6.63, 8.74], "O66": [9.94, 9.14, 7.24], "O67": [5.09, 0.41, 3.1], "O68": [5.96, 3.98, 10.24], "O69": [1.73, 2.61, 9.02], "O70": [7.2, 2.04, 3.66], "O71": [0.63, 9.15, 4.82], "O72": [3.06, 0.19, 4.79], "O73": [4.6, 7.49, 7.51], "O74": [3.69, 2.42, 2.53], "O75": [8.96, 9.92, 9.63], "O76": [0.31, 1.04, 0.32], "O77": [3.44, 9.02, 9.66], "O78": [9.87, 1.58, 8.32], "O79": [6.56, 5.89, 7.41], "O80": [1.49, 0.12, 8.21], "O81": [6.68, 6.2, 2.35], "O82": [2.82, 10.17, 1.64], "O83": [3.09, 4.43, 0.42], "O84": [3.17, 2.38, 6.88], "O85": [5.46, 9.03, 5.64], "O86": [3.96, 8.22, 3.06], "O87": [7.87, 7.94, 6.38], "O88": [8.11, 0.08, 1.75], "O89": [8.69, 4.37, 1.95], "O90": [10.12, 4.03, 10.1], "O91": [0.2, 6.18, 1.0], "O92": [7.58, 5.92, 10.23], "O93": [5.14, 6.53, 10.01], "O94": [4.21, 10.43, 7.67], "O95": [2.98, 7.2, 1.03], "O96": [8.94, 5.47, 6.64], "O97": [10.19, 4.22, 4.36], "O98": [4.72, 4.14, 5.0], "O99": [0.75, 4.2, 7.04], "O100": [7.59, 0.22, 7.0], "O101": [0.03, 6.78, 6.06], "O102": [9.26, 7.51, 3.5], "O103": [5.93, 3.94, 2.46], "O104": [5.82, 3.59, 7.51], "O105": [4.11, 2.1, 9.4], "O106": [0.99, 3.67, 2.22], "O107": [6.44, 8.82, 8.99], "O108": [2.01, 3.51, 4.68], "O109": [9.7, 2.19, 3.15], "Tl110": [0.41, 7.01, 9.93]}}, "gap_in_hse06_ev": 5.31, "gap_in_r2scan_ev": 4.22, "levels": [{"charges": "+1/0", "above_valence_edge_in_hse06_ev": 0.5, "below_conduction_edge_in_hse06_ev": 4.82, "above_valence_edge_in_r2scan_ev": -0.17, "notes_on_hse06": ["Here a carrier lies mainly on the film's atoms beyond the defect's first neighbours at charge +1, in a trap that the film has anyway or that the defect made."]}, {"charges": "0/−1", "above_valence_edge_in_hse06_ev": 3.35, "below_conduction_edge_in_hse06_ev": 1.96, "above_valence_edge_in_r2scan_ev": 2.39}, {"charges": "−1/−2", "above_valence_edge_in_hse06_ev": 1.7, "below_conduction_edge_in_hse06_ev": 3.61, "above_valence_edge_in_r2scan_ev": 0.85}, {"charges": "0/−2", "above_valence_edge_in_hse06_ev": 2.53, "below_conduction_edge_in_hse06_ev": 2.78, "above_valence_edge_in_r2scan_ev": 1.62}], "vertical_levels": [{"from_charge": "0", "to_charge": "−1", "above_valence_edge_in_hse06_ev": 5.12, "below_conduction_edge_in_hse06_ev": 0.19}, {"from_charge": "−1", "to_charge": "0", "above_valence_edge_in_hse06_ev": 1.72, "below_conduction_edge_in_hse06_ev": 3.59}, {"from_charge": "−1", "to_charge": "−2", "above_valence_edge_in_hse06_ev": 4.78, "below_conduction_edge_in_hse06_ev": 0.53}, {"from_charge": "−2", "to_charge": "−1", "above_valence_edge_in_hse06_ev": 0.56, "below_conduction_edge_in_hse06_ev": 4.75}], "u_by_charge_in_hse06_ev": {"−1": -1.65}, "states_in_hse06": [{"charge": "+1", "unpaired_electrons": 1, "carriers": "some trapped elsewhere in the film", "lowest_of_the_charges_tried_at_fermi_levels": "below 0.50 eV", "formation_energy_in_r2scan_ev": 6.77, "correction_included_in_hse06_ev": 0.44, "bonds_of_the_added_Tl": "O at 1.99, O at 2.04, O at 2.20, O at 2.34 Å", "atoms_with_most_spin": [{"atom": "O96", "spin": 0.75, "from_the_added_atom_angstrom": 4.6, "bonds": "Al at 1.81, Al at 1.85, Al at 2.02 Å"}, {"atom": "O53", "spin": 0.11, "from_the_added_atom_angstrom": 6.7, "bonds": "Al at 1.77, Al at 1.83, Al at 1.92 Å"}], "other_minima": [{"uncorrected_energy_over_this_in_hse06_ev": 0.68, "unpaired_electrons": 1}], "unpaired_electrons_tried_in_either_method": [1], "starts": {"HSE06": 3, "r²SCAN": 14}, "largest_force_ev_per_angstrom": 0.038, "relaxed_positions_of_atoms_that_moved_over_0.15_angstrom": {"Al22": [10.3, 4.42, 1.47], "O56": [8.23, 3.94, 8.29], "O57": [0.63, 8.95, 9.67], "O61": [2.23, 6.86, 9.0], "O65": [9.66, 6.51, 8.61], "O89": [8.59, 4.2, 1.99], "O91": [0.01, 6.06, 1.59], "O96": [8.88, 5.42, 6.47], "Tl110": [0.3, 7.04, 10.32]}}, {"charge": "0", "unpaired_electrons": 0, "lowest_of_the_charges_tried_at_fermi_levels": "above 0.50 eV and below 2.53 eV", "formation_energy_in_r2scan_ev": 6.59, "bonds_of_the_added_Tl": "O at 2.00, O at 2.05, O at 2.14, O at 2.37 Å", "unpaired_electrons_tried_in_either_method": [0], "starts": {"HSE06": 1, "r²SCAN": 8}, "largest_force_ev_per_angstrom": 0.009, "relaxed_positions_of_atoms_that_moved_over_0.15_angstrom": {"Al22": [10.31, 4.45, 1.46], "O57": [0.66, 9.0, 9.71], "O61": [2.23, 6.87, 9.0], "O65": [9.63, 6.62, 8.7], "O89": [8.59, 4.21, 1.98], "O91": [0.04, 6.08, 1.62], "Tl110": [0.29, 7.08, 10.34]}}, {"charge": "−1", "unpaired_electrons": 1, "carriers": "on or beside the defect", "formation_energy_in_r2scan_ev": 8.98, "correction_included_in_hse06_ev": 0.03, "bonds_of_the_added_Tl": "O at 2.18, O at 2.20, O at 2.29, O at 2.38 Å", "atoms_with_most_spin": [{"atom": "Tl110", "spin": 0.41}, {"atom": "O91", "spin": 0.19, "from_the_added_atom_angstrom": 2.3, "bonds": "Al at 1.76, Al at 1.80, Tl at 2.29 Å"}, {"atom": "O65", "spin": 0.11, "from_the_added_atom_angstrom": 2.2, "bonds": "Al at 1.74, Al at 1.76, Tl at 2.20 Å"}], "other_minima": [{"uncorrected_energy_over_this_in_hse06_ev": 0.05, "unpaired_electrons": 1}], "unpaired_electrons_tried_in_either_method": [1], "starts": {"HSE06": 2, "r²SCAN": 13}, "largest_force_ev_per_angstrom": 0.043, "relaxed_positions_of_atoms_that_moved_over_0.15_angstrom": {"Al9": [1.33, 7.75, 5.5], "Al22": [10.26, 4.5, 1.56], "Al33": [3.15, 6.74, 7.34], "Al40": [8.53, 3.57, 3.74], "Al43": [-0.12, 7.58, 2.96], "O57": [0.69, 9.0, 9.72], "O58": [2.26, 8.32, 6.92], "O61": [2.4, 6.95, 8.93], "O64": [10.68, 9.17, 1.79], "O65": [9.48, 6.63, 8.69], "O71": [0.53, 9.21, 4.92], "O76": [0.26, 1.08, 0.47], "O77": [3.51, 9.17, 9.64], "O89": [8.54, 4.19, 2.02], "O90": [10.09, 4.1, 10.25], "O91": [-0.17, 6.16, 1.85], "O92": [7.58, 5.88, 10.38], "O96": [8.91, 5.45, 6.48], "O102": [9.16, 7.55, 3.63], "Tl110": [0.39, 6.89, 10.21]}}, {"charge": "−2", "unpaired_electrons": 0, "carriers": "on or beside the defect", "lowest_of_the_charges_tried_at_fermi_levels": "above 2.53 eV", "formation_energy_in_r2scan_ev": 9.83, "correction_included_in_hse06_ev": 0.19, "bonds_of_the_added_Tl": "O at 2.35, O at 2.38 Å", "other_minima": [{"uncorrected_energy_over_this_in_hse06_ev": 0.15, "unpaired_electrons": 0}], "unpaired_electrons_tried_in_either_method": [0, 2], "starts": {"HSE06": 2, "r²SCAN": 20}, "largest_force_ev_per_angstrom": 0.015, "relaxed_positions_of_atoms_that_moved_over_0.15_angstrom": {"Al1": [5.43, 2.31, 2.69], "Al2": [6.87, 7.29, 10.07], "Al4": [1.34, 0.16, 5.6], "Al5": [3.52, 9.33, 0.48], "Al7": [9.03, 9.47, 0.91], "Al8": [4.83, 8.75, 8.34], "Al9": [1.59, 7.6, 5.41], "Al10": [5.78, 4.84, 8.64], "Al11": [4.76, 3.18, 6.53], "Al12": [0.61, 2.68, 3.9], "Al15": [5.18, 8.33, 4.24], "Al17": [10.38, 10.11, 8.39], "Al19": [2.75, 7.11, 2.81], "Al20": [4.56, 10.62, 6.0], "Al22": [10.2, 3.21, 1.38], "Al23": [8.38, 9.48, 6.12], "Al24": [3.54, 6.53, 10.27], "Al26": [2.99, 4.05, 9.2], "Al28": [3.05, 1.35, 8.52], "Al30": [6.28, 7.08, 6.42], "Al33": [3.16, 6.48, 7.37], "Al34": [6.03, 10.27, 1.9], "Al35": [0.98, 0.4, 1.67], "Al36": [2.1, 9.22, 8.47], "Al37": [7.69, 4.34, 6.64], "Al39": [3.16, 0.81, 3.17], "Al41": [7.59, 7.65, 2.58], "Al43": [-0.09, 8.43, 3.48], "O44": [5.47, 1.63, 5.75], "O45": [1.38, 1.19, 3.18], "O46": [6.25, 8.74, 2.92], "O47": [5.97, 1.58, 1.19], "O50": [1.15, 7.2, 3.46], "O51": [3.17, 5.38, 3.0], "O52": [8.25, 2.57, 6.2], "O54": [8.27, 0.11, 4.68], "O56": [8.46, 3.82, 8.32], "O57": [0.65, 8.98, 9.43], "O60": [7.93, 8.09, 0.86], "O61": [3.47, 8.3, 9.37], "O62": [5.24, 9.57, 0.53], "O63": [4.1, 4.67, 7.84], "O64": [10.58, 9.57, 1.85], "O65": [9.63, 6.64, 8.62], "O66": [9.8, 9.1, 7.06], "O67": [4.97, 0.56, 3.17], "O68": [6.18, 3.98, 10.2], "O72": [3.02, 0.3, 4.97], "O73": [4.74, 7.37, 7.28], "O76": [0.13, 1.58, 0.65], "O77": [2.64, 10.55, 9.73], "O79": [6.76, 5.78, 7.5], "O80": [1.35, 0.12, 7.4], "O81": [6.89, 6.08, 2.42], "O82": [2.68, 10.16, 1.84], "O83": [3.28, 4.61, 0.43], "O85": [5.61, 9.27, 5.64], "O86": [3.5, 8.11, 3.99], "O88": [7.9, 0.04, 1.77], "O89": [8.59, 3.96, 1.9], "O91": [2.58, 5.87, -1.5], "O92": [7.82, 5.8, 10.34], "O93": [5.31, 6.41, 9.89], "O95": [3.2, 7.52, 1.18], "O96": [9.02, 5.47, 6.43], "O101": [0.1, 6.78, 5.91], "O102": [9.04, 8.02, 3.39], "O104": [6.21, 3.43, 7.47], "O105": [4.19, 2.46, 9.34], "O107": [6.53, 8.66, 8.89], "O109": [9.74, 2.08, 2.95], "Tl110": [0.32, 6.97, 10.59]}}]}